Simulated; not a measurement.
{"fragment": "AlClF", "formula": "AlClF", "face": "Al₃Ta(110)", "about": "Part of a network of reactions for the thermal atomic layer deposition of Al3Ta on itself. The slab was cut from the crystal at rev-vdW-DF2's lattice (a = 3.846, c = 8.550 Å), and is 8.1 Å thick, with its lowest 57% of atoms held and Al outermost. In rev-vdW-DF2 it had the lowest surface energy of 23 endings of 9 low-index faces that aren't polar, each in its smallest cell, at chemical potentials midway between those of the film's equilibria with its two neighbouring solids. In rev-vdW-DF2's tests of this slab with Cl, CO and an adatom, a finer k-mesh than the energies' moved an energy of adsorption by up to 0.01 eV (0.7%), a wider cell (where the site was the same) by 0.01 eV (0.6%), and more held layers by 0.04 eV (2.3%), where the percentages are of those energies' mean size.", "method": "Plane-wave PAW DFT. rev-vdW-DF2 made the structures and vibrations, from starts that learned potentials proposed, and r²SCAN+rVV10, optB88-vdW and RPBE are single points on those structures. optB88-vdW is close kin to rev-vdW-DF2, so their agreement shows little, and RPBE has no dispersion, so it binds large fragments too weakly. A star marks what is adsorbed. Each fragment is alone in its cell on a clean face, where a film that grows is crowded and rough. Energies are electronic, with no zero-point energy unless they say so. The slab is Al66Ta18, with its lowest 48 atoms held, in a cell of 1.40 nm² by 25 Å, with a dipole correction. Its k-mesh is 2×2 shifted for structures and 3×3 for energies, which are extrapolated from a Gaussian smearing of 0.2 eV. Each energy had a search for lower electronic states. rev-vdW-DF2's also tested for a magnet, and the other methods have spin only where it found one. Free molecules and solids were relaxed in rev-vdW-DF2 too, in cells and meshes of their own, and each method has one cutoff for them and the slab. Atoms count as bonded within 1.22 times the sum of their covalent radii plus 0.1 Å, and hollows of different stacking aren't told apart. Wavenumbers are with the slab held still, so by the reduced mass the stretch of a bond to one of its atoms is too low, by up to about half where that atom is much the lighter.", "search": "The learned potential PET-MAD relaxed 112 starts, which were made by docking it at random sites. It then tried 64 changes to the lowest. Another learned potential relaxed 144 more starts. DFT relaxed 4 of the proposed structures.", "known_errors": ["Against 9 binding energies of H, O and small molecules on Ru, Rh and Ir, derived from measurements, the mean absolute error was 0.33 eV (29% of the mean size) in rev-vdW-DF2, 0.49 (43%) in r²SCAN+rVV10, 0.33 (29%) in optB88-vdW and 0.29 (25%) in RPBE. In rev-vdW-DF2, all of them were too strong. RPBE's error is mostly that of NH₃ and two alkanes, which it binds too weakly or not at all. In rev-vdW-DF2, 7 differences between them of over 0.2 eV (0.61 on average) were 25% off, and 100% had the right sign. So rev-vdW-DF2 missed our pass mark (0.2 eV and 25%, with differences under 50% off and 85% right in sign). Trends between faces are barely tested. No measured case had a halogen, a precursor or a large ligand, or was on Mo or a compound.", "In all 26 whole reactions that were checked against tabulated enthalpies (of metal halides, carbonyls and RuO₄), all four methods put the way from the gaseous precursor to the film too far uphill, by a mean 1.6 to 1.9 eV a molecule (47% to 57% of the mean size). Their spread doesn't show this error, and how it's shared among the steps is unknown.", "A random 75 early fragments were searched again, about three times as hard and from another seed. In rev-vdW-DF2 that found a state over 0.1 eV lower (3% of a mean formation energy) in 6 of them, by at most 0.8 eV. The larger ones among them had had about 50 to 65 starts on PET-MAD, where later ones have 112."], "first_starts_that_became_something_else_on_PET-MAD": {"AlF* + Cl*": 2, "AlCl* + F*": 2}, "formation_energy_eV": {"reaction": "Al(solid) + HCl(g) + HF(g) → AlClF* + H2(g)", "rev-vdW-DF2": -3.44, "r²SCAN+rVV10": -3.64, "optB88-vdW": -3.66, "RPBE": -2.9, "range": "0.76 eV, 22% of their mean size (0.22 eV without RPBE)", "signs": "agree"}, "in_rev-vdW-DF2": {"bonded": "Al to 4 Al and 1 Ta; F to 1 Al", "bonds_to_the_slab_Å": {"Al1–Ta(s)": [2.63], "Al1–Al(s)": [2.77, 2.94, 2.98, 3.11], "F3–Al(s)": [1.94]}, "own_bonds_Å": {"Al1–Cl2": 2.13, "Al1–F3": 1.82}, "bader_charge_e": -0.45, "bader_charges_e": {"Al1": 1.33, "Cl2": -0.81, "F3": -0.96}, "work_function_eV": {"clean": 4.01, "with_it": 4.35}, "d_band_centre_of_the_bonded_atoms_when_clean_eV": 0.47, "largest_move_of_a_slab_atom_Å": 0.14, "wavenumbers_cm-1": "37 59 102 144 169 206 294 492 523", "poses_and_their_eV_above_it_on_the_structures_mesh": [["Al to 4 Al and 1 Ta; F to 1 Al", 0.0], ["Al to 4 Al and 1 Ta; Cl to 1 Al", 0.09]], "structure_Å": "Al1 0.00 0.00 1.39; Cl2 0.81 0.77 3.21; F3 -1.10 -1.37 1.89; Ta(s) 0.14 0.13 -1.23; Al(s) 1.54 -2.04 -0.05; Al(s) -1.26 2.32 0.00; Al(s) -1.31 -2.07 0.09; Al(s) 1.52 2.31 -0.02"}, "run_times": ["a search for a fragment's poses with the learned potential PET-MAD (87 atoms): 358 s on 16 vCPUs (AMD EPYC).", "relaxations with a learned potential, and not DFT (87 atoms): 23 s on one shared H100.", "rev-vdW-DF2 relaxation of a slab, 5 runs (84 to 87 atoms): 35 to 171 s each on 16 vCPUs (AMD EPYC, Intel Xeon).", "rev-vdW-DF2 single point on a slab, with a search for lower electronic states, 4 runs (84 to 87 atoms): 18 to 374 s each on 16 vCPUs (AMD EPYC, Intel Xeon).", "r²SCAN+rVV10 single point on a slab, with a search for lower electronic states, 2 runs (84 to 87 atoms): 97 to 126 s each on 16 vCPUs (AMD EPYC).", "optB88-vdW single point on a slab, with a search for lower electronic states, 2 runs (84 to 87 atoms): 29 to 107 s each on 16 vCPUs (AMD EPYC, Intel Xeon).", "RPBE single point on a slab, with a search for lower electronic states, 2 runs (84 to 87 atoms): 28 to 56 s each on 16 vCPUs (AMD EPYC, Intel Xeon).", "rev-vdW-DF2 force constants of an adsorbate by finite differences in the DFT code (87 atoms): 221 s on 16 vCPUs (AMD EPYC)."]}